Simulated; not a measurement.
{"formula": "K(HF)(H2PO4)", "space_group": "P2_1/c", "property": "refractive index and optical absorption", "method": {"name": "r²SCAN by independent particles, moved to HSE06's gap, without excitons, local fields, phonons or spin–orbit coupling", "program": "dft", "known_error": "In our tests on 54 crystals with direct gaps over 1.2 eV, it missed the refractive index measured below the gap by 3% on average, while Abbe numbers were about a quarter too high, and absorption near the edge was often only half the measured."}, "notes": ["The onsets share the error of HSE06's gap. In our tests on 19 crystals other than halides to which it gave over 6 eV, HSE06 missed the measured gap, mostly an edge of absorption, by 0.65 eV on average, and was usually too narrow.", "The remaining notes are on the crystal's structure and ground state.", "The gap in r²SCAN is typically 20 to 30% too narrow, by our tests."], "structure": {"cell": {"a": 6.166, "b": 12.117, "c": 6.985, "beta": 115.51}, "sites": [["K", "4e", 0.1417, 0.1326, 0.386], ["H", "4e", 0.0264, 0.6139, 0.7045], ["H", "4e", 0.4558, 0.7075, 0.2823], ["H", "4e", 0.4711, 0.5192, 0.3106], ["P", "4e", 0.3496, 0.6407, 0.5927], ["O", "4e", 0.0995, 0.6671, 0.5687], ["O", "4e", 0.3667, 0.6208, 0.3856], ["O", "4e", 0.4456, 0.5366, 0.7411], ["O", "4e", 0.475, 0.2386, 0.7889], ["F", "4e", 0.0262, 0.0752, 0.6934]], "relaxed_in": "r²SCAN", "starting_structure": "a measured one from the Crystallography Open Database"}, "values": {"refractive_index_at_long_wavelengths": 1.46, "electronic_permittivity": 2.14, "refractive_index_at_589_nm": 1.47, "refractive_index_at_589_nm_by_polarisation": {"at 51° from a": 1.44, "along b": 1.47, "at 25° from c": 1.51}, "birefringence_at_long_wavelengths": 0.067, "birefringence_at_589_nm": 0.068, "abbe_number": 93, "onset_of_direct_absorption_at_1_per_μm_eV": 8.52, "onset_above_band_gap_eV": 0.81, "onset_of_direct_absorption_at_10_per_μm_eV": 9.53, "direct_absorption_at_589_nm_per_μm": 0, "efficiency_of_an_ideal_solar_cell_0.5_μm_thick_by_direct_absorption_percent": 0.0}, "ground_state": {"method": "r²SCAN", "program": "dft", "energy_above_hull_meV_per_atom": 0, "magnetic_order": "none"}, "notes_on_the_results": {"notes": ["Every transition is moved up by 1.17 eV, which makes the least direct gap 7.71 eV, as in HSE06. That is also its band gap.", "The transition across r²SCAN's least direct gap, at Γ, is forbidden or nearly so: its Kane energy 2|p|²/m is under 0.01 eV. The first transition at that point whose mean Kane energy is 1 eV or more lies 1.43 eV higher.", "Direct absorption that is under 1 per μm, but can still matter in a thick piece, begins at the least direct gap of 7.71 eV.", "Some polarisation reaches 1 per μm at 8.35 eV, and at 8.81 eV all of them do, a spread of 0.46 eV. The first polarisation lies along b and the last at 42° from a, 90° apart.", "Up to 15 eV, the mean ε₂, smoothed, has a peak of 2.3 at 11.5 eV."]}, "run_times": {"this_property": ["HSE06 single point with band energies (40 atoms, 12 k-points, bands at 6 k-points): 31 s on 16 vCPUs (AMD EPYC).", "r²SCAN single point with independent-particle optics, 2 runs (40 atoms, 40 k-points): 15 s (1 k-point for the optics, 82 empty bands) and 5.4 min (121 empty bands) on 16 vCPUs (AMD EPYC).", "Together these used 99 vCPU-minutes."]}}